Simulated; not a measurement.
{"formula": "Ba8Ni6N7", "space_group": "C2/c", "property": "band gap and magnetic moments under pressure", "method": {"name": "r²SCAN, from cells of slightly less and more volume with the shape and atoms relaxed, at 0 K", "program": "dft", "known_error": "In our tests of r²SCAN on nine mostly stiff crystals without moments, the gap's dE/d ln V was on average 1.0 eV from the measured one and its dE/dP 7 meV per GPa, though a soft crystal's error per GPa can be many times that, and those tests say nothing of a magnet's slopes."}, "notes": ["The remaining notes are on the crystal's structure and ground state.", "r²SCAN can choose the wrong magnetic order, or give one to a crystal that really has none."], "caution": "Some of these results are doubtful; see the notes after them.", "values": {"gap_slope_with_pressure_meV_per_GPa": 0.2, "gap_slope_with_log_volume_eV": -0.01, "least_direct_gap_slope_with_log_volume_eV": -0.35, "log_moment_slope_with_log_volume": 1.11, "hydrostatic_bulk_modulus_GPa": 59.5}, "structure": {"cell": {"a": 9.517, "b": 16.61, "c": 12.004, "beta": 107.03}, "sites": [["Ba", "4e", 0, 0.2473, 0.25], ["Ba", "4e", 0, 0.9177, 0.25], ["Ba", "8f", 0.0651, 0.298, 0.6033], ["Ba", "8f", 0.0855, 0.4678, 0.1429], ["Ba", "8f", 0.207, 0.0896, 0.1001], ["Ni", "8f", 0.1391, 0.0793, 0.3858], ["Ni", "8f", 0.2475, 0.119, 0.6013], ["Ni", "8f", 0.2479, 0.2085, 0.8669], ["N", "4c", 0.25, 0.25, 0], ["N", "4e", 0, 0.0851, 0.25], ["N", "4e", 0, 0.5922, 0.25], ["N", "8f", 0.1946, 0.4418, 0.5001], ["N", "8f", 0.238, 0.1691, 0.7286]], "relaxed_in": "r²SCAN", "starting_structure": "a calculated one from the Materials Project"}, "ground_state": {"method": "r²SCAN", "program": "dft", "energy_above_hull_meV_per_atom": 0, "band_gap_eV": 0.14, "magnetic_order": "ferrimagnetic"}, "notes_on_the_results": {"notes": ["With 1% less and more volume (steps of 0.01 in ln V), and the shape and atoms relaxed, in the same magnetic order, the pressure changes by +0.61 and −0.58 GPa, which is a bulk modulus of 59.5 GPa. Each 1% of volume changes a by 0.42%, b by 0.37% and c by 0.21%, and the angles too.", "The r²SCAN gap changes by 0 meV when squeezed and by 0 meV when stretched, so dE/d ln V is −0.01 eV and dE/dP is 0.2 meV per GPa.", "The least direct gap changes by +3 meV when squeezed and by −4 meV when stretched, so its dE/d ln V is −0.35 eV and its dE/dP is 5.9 meV per GPa.", "The integral of the spin density's size, which is 0.23 μB per atom, changes by −1.12% when squeezed and by +1.11% when stretched, so d ln m/d ln V is 1.11. The net moment doesn't change.", "A slope of under 1 eV in the volume is within the method's error, so even its sign is unsure.", "The remaining notes are on the crystal's structure and ground state.", "In its magnetic order, a distortion shifts atoms by up to 0.02 Å, which is averaged out in the structure that is given.", "Calculated moments can open a gap as narrow as this crystal's in one that is really a metal, as r²SCAN's do in TaSe₂, though a real gap may also be wider."]}, "run_times": {"this_property": ["r²SCAN relaxation in a fixed cell, 7 runs (42 atoms, 45 k-points, spin-polarised): from 2.1 min (3 steps) to 10 min (5 steps) on 16 vCPUs, summing to 37 min.", "r²SCAN single point with band energies, 3 runs (42 atoms, 45 k-points, bands at 73 k-points, spin-polarised): 4.2 to 6.0 min each on 16 vCPUs (Intel Xeon), summing to 15 min.", "Together these used 14 vCPU-hours."]}}